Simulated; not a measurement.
{"formula": "Ni3S4", "space_group": "Fd-3m", "property": "pair of antisites", "of": {"defect": "Ni and S on each other's sites", "charge": 0}, "method": {"name": "r²SCAN supercell, relaxed in a fixed cell", "program": "dft", "known_error": "It wasn't checked against measurement; in our tests larger cells changed it by up to 0.52 eV, and may change it by more where the two atoms aren't neighbours or leave their sites."}, "notes": ["Two nearby atoms of unlike elements, from among Ni and S, were exchanged in a ferrimagnetic supercell of 56 atoms that repeats every 9.4 Å, and all atoms were relaxed in the fixed cell.", "An element's sites are numbered in the order in which the structure lists them.", "The remaining notes are on the crystal's structure and ground state.", "Without a U, r²SCAN can turn an insulating sulfide or selenide with moments into a metal, as r²SCAN did GaV₄S₈ in our tests, though most such metals had no gap in HSE06 either."], "caution": "The crystal's structure or ground state is in some doubt; see the notes after the results.", "structure": {"origin_choice": 2, "cell": {"a": 9.42}, "sites": [["Ni", "8a", 0.125, 0.125, 0.125], ["Ni", "16d", 0.5, 0.5, 0.5], ["S", "32e", 0.2582, 0.2582, 0.2582]], "relaxed_in": "r²SCAN", "starting_structure": "a measured one from the Crystallography Open Database"}, "values": {"energy_to_exchange_two_nearby_atoms_eV": 3.47}, "ground_state": {"method": "r²SCAN", "program": "dft", "energy_above_hull_meV_per_atom": 0, "magnetic_order": "ferrimagnetic"}, "notes_on_the_results": {"notes": ["The cheapest pair is Ni1–S (2.17 Å), whose exchange takes 3.47 eV.", "The mean distance to the atoms that were nearest to each site goes from 2.17 to 2.38 Å with S on Ni1's site (1 Ni and 3 S, which end at 1.99 to 2.73 Å) and from 2.25 to 2.27 Å with Ni on S's site (1 S and 3 Ni, which end at 2.07 to 2.35 Å). Those atoms are each site's nearest before the swap, and needn't be so afterwards. The distances that shorten by 0.4 Å or more, to under 3.6 Å, are 2 S–S from 3.93 to 3.48 Å.", "The exchanged atoms' moments: Ni +0.4 μB, against −0.5 on its own site. Each is counted in a sphere whose size follows the atom's shortest bond, so part of a change can come from that.", "A learned potential (PET-OMat) gave DFT its first guesses. It also pushed the atoms around this pair to look for other minima, and the lowest that it reached in that way led DFT to the form that counts. Also relaxed: Ni1–S (2.17 Å) from its first guess, 0.34 eV higher; Ni2–S (2.28 Å), 0.88 eV higher. That comparison is only on the relaxation's coarser k-points.", "The remaining notes are on the crystal's structure and ground state.", "DFT often gives a metal weak moments that the real one lacks, so this one's may not be real."]}, "run_times": {"this_property": ["The learned potential PET-OMat, relaxations of a supercell with an antisite pair (56 atoms, 2 defect positions): 43 s on 16 vCPUs (AMD EPYC).", "r²SCAN relaxation in a fixed cell, 4 runs (56 atoms, 3×3×3 k-mesh, spin-polarised): from 49 s (4 steps) to 2.9 min (5 steps) on 16 vCPUs (AMD EPYC), summing to 8.2 min.", "r²SCAN single point, 7 runs (spin-polarised): from 11 s (14 atoms, 1,024 k-points) to 15 min (56 atoms, 256 k-points) on 16 vCPUs (AMD EPYC), summing to 23 min.", "r²SCAN single point (14 atoms, 108 k-points, spin-polarised): 10 s on 4 vCPUs (AMD EPYC).", "Together these used 8.5 vCPU-hours.", "Its runs, timed or not, include those on the perfect crystal."]}}